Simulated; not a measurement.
{"material": "amorphous Zr₄₀Hf₃₉Al₂₁ oxynitride with 7% N", "nominal_atomic_percent": {"Al": 7.42, "Hf": 13.78, "N": 4.53, "O": 60.15, "Zr": 14.13}, "how_its_cells_were_made": "The learned potential PET-MAD-S 1.6 cooled 6 melts of about 100 atoms (starting temperature 4100 to 4500 K) at 91 to 99 K/ps, with its pressure corrected to DFT's, to 45% of their starting temperature, and then to 300 K in a few ps. VASP, in r²SCAN+rVV10 without spin, then relaxed each glass's atoms and volume at 0 K. Springs kept the hot anions from pairing. So fast a quench leaves more disorder than a real glass has, and the composition may really crystallise or unmix.", "cell": "Number 5 of 6. One cell's values scatter about the glass's.", "atoms_in_the_cell": {"Al": 7, "Hf": 14, "N": 5, "O": 61, "Zr": 15}, "structure": {"method": "A learned potential's quench, last relaxed in r²SCAN+rVV10 by our DFT code.", "cubic_cell_side_angstrom": 10.796, "positions_angstrom": {"Al": [[2.48, 5.83, 6.29], [3.86, 3.4, 2.06], [2.21, 2.31, 7.33], [2.72, 5.85, 3.66], [2.98, 7.1, 10.07], [9.33, 8.26, 1.55], [4.79, 7.19, 8.17]], "Hf": [[5.44, 6.82, 5.4], [9.52, 0.6, 10.68], [1.53, 9.16, 1.24], [8.24, 2.39, 5.02], [10.17, 10.72, 3.24], [6.81, 3.1, 10.65], [1.3, 2.92, 4.23], [3.84, 3.91, 9.97], [2.51, 0.07, 4.02], [6.38, 5.01, 2.8], [9.5, 2.12, 7.93], [4.04, 0.54, 1.04], [4.79, 8.24, 2.4], [6.87, 6.47, 10.62]], "N": [[2.9, 1.88, 3.12], [7.07, 6.24, 4.32], [1.07, 9.39, 3.22], [8.47, 3.74, 6.7], [3.38, 2.4, 0.53]], "O": [[5.82, 8.66, 4.16], [6.78, 6.0, 7.1], [8.58, 7.49, 0.09], [3.26, 8.05, 8.62], [10.08, 4.81, 0.88], [9.79, 5.53, 8.81], [5.7, 9.58, 1.25], [4.11, 10.78, 5.22], [6.99, 4.9, 9.47], [8.21, 2.0, 0.94], [0.89, 9.05, 9.8], [0.83, 3.58, 2.31], [9.82, 9.45, 4.81], [3.41, 9.81, 2.44], [9.17, 0.99, 6.29], [5.4, 3.44, 6.1], [2.76, 3.73, 8.22], [2.29, 4.63, 4.92], [10.44, 1.48, 1.72], [0.5, 2.94, 7.32], [0.81, 9.39, 6.89], [5.41, 1.06, 2.74], [7.62, 4.66, 1.19], [9.59, 7.4, 3.07], [5.19, 8.3, 6.77], [10.03, 3.13, 4.18], [10.64, 2.26, 9.9], [4.92, 3.74, 3.46], [1.1, 5.8, 7.3], [0.69, 0.94, 4.41], [1.86, 0.26, 0.68], [7.72, 9.14, 6.02], [4.14, 5.99, 6.86], [6.5, 1.2, 5.3], [5.33, 3.02, 9.08], [5.97, 6.78, 1.57], [8.41, 0.94, 3.43], [3.06, 7.73, 0.92], [5.89, 1.16, 0.2], [5.21, 4.07, 0.88], [1.38, 6.35, 9.92], [4.35, 6.53, 3.68], [2.94, 4.94, 2.1], [4.01, 10.24, 10.09], [6.1, 10.68, 7.93], [1.16, 6.42, 3.07], [1.74, 4.1, 10.55], [7.64, 3.53, 3.44], [8.1, 9.29, 2.51], [2.28, 7.18, 5.15], [4.28, 5.96, 9.68], [2.31, 0.86, 8.23], [9.68, 0.14, 8.66], [10.18, 9.87, 1.18], [2.73, 2.15, 5.68], [7.84, 10.38, 10.72], [9.63, 6.98, 5.58], [0.16, 7.54, 0.93], [6.02, 7.9, 9.42], [7.88, 2.44, 9.03], [9.27, 8.02, 8.08]], "Zr": [[10.33, 7.39, 9.67], [8.06, 8.06, 4.24], [1.04, 5.55, 1.24], [4.72, 2.12, 4.72], [2.1, 9.76, 8.39], [1.31, 2.26, 0.69], [5.99, 10.05, 9.78], [0.82, 4.51, 8.73], [9.35, 3.4, 2.15], [9.57, 9.73, 6.9], [0.44, 7.79, 4.43], [7.05, 0.31, 1.93], [5.92, 10.11, 6.06], [6.54, 3.89, 7.61], [8.81, 5.94, 7.01]]}}, "density": {"method": "The volume that VASP's r²SCAN+rVV10 gave after the learned potential's quench.", "known_error": "It was 4% from the measured density (root mean square) in 45 oxide glasses and dense films.", "g_per_cm3": 6.73}, "thermal_conductivity": {"method": "Calculated by the harmonic theory of Allen and Feldman, in r²SCAN+rVV10 without spin, by our plane-wave PAW DFT code. That relaxed the cell's atoms again at its volume, to 0.003 eV/Å, and found its force constants by perturbation theory, at 500 eV and Γ. They were interpolated to 4×4×4 wavevectors, with the long-ranged forces of the Born charges. A mode's diffusivity sums its couplings to the others by the heat flux, and we gave that sum's delta function a Gaussian's standard deviation of 1.2 meV, which is four spacings of the lower half of the modes. The modes have Bose–Einstein statistics, and the structure is frozen at every temperature. Anharmonicity, the long free paths of sound waves, any electrons' heat and a film's interfaces are left out.", "known_error": "It usually reads low, and it failed its check on films. For about 55 bulk oxide glasses at room temperature, it gave a median 0.8 of the measured value, and 0.65 to 1.1 for eight in ten. About a quarter of those were measured as diffusivities, which we multiplied by our own heat capacities. For 19 oxide and nitride films the median was 0.8 too, but that range was 0.5 to 1.6, and it predicted the changes between one laboratory's films no better than assuming none. In–Zn and In–Ga–Zn oxides read 0.45 to 0.75, and no oxide of Hf or Zr could be checked. Other temperatures are nearly unchecked, and the cold values can be much lower still, as Si₃N₄'s was at 100 K.", "at_300_k_w_per_m_k": 0.923, "along_x_y_and_z_at_300_k_w_per_m_k": [0.932, 0.848, 0.99], "by_temperature_w_per_m_k": {"100 K": 0.426, "150 K": 0.607, "200 K": 0.747, "250 K": 0.849, "300 K": 0.923, "400 K": 1.02, "500 K": 1.07, "600 K": 1.1}}, "dielectric_response": {"method": "Perturbation theory in r²SCAN+rVV10 by our DFT code, on a shifted 2×2×2 mesh, with the ions' part from the harmonic modes at Γ. One soft mode can dominate that part in a cell.", "known_error": "These weren't themselves checked against measurements. In 356 oxide cells both constants were a median 2% above those of a method in VASP, whose static constant erred by about 25% against measured oxides. That one was 1.6 to 1.8 times too high for five of nine films with much La or Zr, and only 0.4 to 0.6 of the four highest measured constants, those of Nb₂O₅, SrTa₂O₆, LaLuO₃ and a bismuth borate.", "electronic_dielectric_constant": 4.47, "static_dielectric_constant": 20.5, "mean_born_charges_e": {"Al": 3.05, "Hf": 4.9, "N": -3.08, "O": -2.45, "Zr": 5.0}}, "run_times": ["r²SCAN+rVV10 relaxation, perturbation theory with a field and Allen–Feldman sums in our DFT code (102 atoms): 723 s on 16 vCPUs (AMD EPYC)."]}